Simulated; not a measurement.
{"formula": "Ca2TeS", "space_group": "R-3m", "property": "Bader charges", "method": {"name": "r²SCAN+rVV10, with Bader's analysis of the density", "program": "our DFT code", "known_error": "In our tests on over 100 crystals, our DFT code's and VASP's mean charges of an element differed by 0.01 e in the median, and by about 0.3 e at most, in perchlorates, where our DFT code's match a calculation with all the electrons."}, "notes": ["A Bader charge is not an oxidation state: in a salt it's usually smaller, and in an alloy it also counts how the atoms share the space.", "Our own script averages the atoms' charges, and gives any maximum of the density on a bond between two like atoms of a non-metal or metalloid to those atoms.", "The values leave out spin–orbit coupling.", "The remaining notes are on the crystal's structure and ground state.", "The gap in r²SCAN+rVV10 is typically 20 to 30% too narrow, by our tests.", "With spin–orbit coupling a gap in r²SCAN+rVV10 is usually too narrow, so it needn't be nearer the real one than the gap without."], "values": {"mean_charges_e": {"Ca": 1.49, "Te": -1.44, "S": -1.55}, "mean_basin_volumes_Å3": {"Ca": 14.0, "Te": 45.2, "S": 35.3}}, "structure": {"cell": {"a": 4.237, "c": 20.943}, "sites": [["Ca", "6c", 0, 0, 0.2416], ["Te", "3a", 0, 0, 0], ["S", "3b", 0, 0, 0.5]], "relaxed_in": "r²SCAN+rVV10", "starting_structure": "a calculated one from the Alexandria database"}, "ground_state": {"method": "r²SCAN+rVV10", "program": "our DFT code", "energy_above_hull_meV_per_atom": 52, "magnetic_order": "none"}, "run_times": {"this_property": ["Our DFT code, r²SCAN+rVV10 single point with Bader charges (4 atoms, 392 k-points): 9 s on 4 vCPUs (AMD EPYC)."]}}